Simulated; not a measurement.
{"formula": "Ga3O3(AsO4)", "space_group": "R3m", "property": "lattice thermal conductivity", "of": {"temperature_K": 600}, "method": {"name": "the phonons' Boltzmann equation with three-phonon, four-phonon and isotope scattering, and wave-like tunnelling between branches, on forces from r²SCAN", "program": "The DFT code, phono3py 4.13 and FourPhonon 1.3, with our own scripts for the force constants", "known_error": "In our tests near 300 K, some in PBEsol, crystals that were too anharmonic for this method or had imaginary modes came out at 0.3 to 4 times the measured value."}, "notes": ["The crystal is taken as perfectly ordered, and any mixing of its elements on one kind of site, as in a solid solution, would usually lower the conductivity, and greatly if their masses differ widely.", "An element's sites are numbered in the order in which the structure lists them.", "Wavevectors q are in the reciprocal axes of the conventional cell.", "The remaining notes are on the crystal's structure and ground state.", "The gap in r²SCAN is typically 20 to 30% too narrow, by our tests."], "caution": "Some of these results are doubtful; see the notes after them.", "structure": {"cell": {"a": 8.02, "c": 6.842}, "sites": [["Ga", "9b", 0.1281, 0.8719, 0], ["As", "3a", 0, 0, 0.5887], ["O", "3a", 0, 0, 0.8407], ["O", "9b", 0.2064, 0.7936, 0.7751], ["O", "9b", 0.2168, 0.7832, 0.2048]], "relaxed_in": "r²SCAN", "starting_structure": "a calculated one, made by putting other elements into a structure from the Materials Project or the Crystallography Open Database and relaxing it with the learned potential PET-OMat"}, "values": {"conductivity_W_per_m_K": null}, "ground_state": {"method": "r²SCAN", "program": "dft", "energy_above_hull_meV_per_atom": 16, "magnetic_order": "none"}, "notes_on_the_results": {"notes": ["The conductivity isn't settled, since at 600 K the calculated widths of its phonons are on average 8.3% of their frequencies, and we trust this perturbation theory only up to 8%. Without four-phonon scattering, whose calculated rates are unsure once they are so high, the mean width would be 5.1%. The fitted force constants give no imaginary phonon.", "The solution itself came to 2.32 W/(m K), as a mean over directions. That and the figures below may be far off, and count as no values. In our tests, crystals that were too anharmonic mostly came out at 0.4 to 0.9 times their measured conductivities, but CuI at 4 times. The force constants were fitted to the forces in 128 randomly displaced supercells, with Born charges found by perturbation theory with r²SCAN.", "By direction, the solution came to 2.26 W/(m K) in the plane of a and b, and 2.46 along c.", "The heat capacity is 3.24 MJ/(m³ K). In displacements as large as classical thermal motion's, the cubic forces are 21% of the harmonic ones. The strongest bonds set that figure, which says little of a loosely held atom. Over all the modes, most of which carry little heat, the phonons' widths are on average 8.3% of their frequencies, and would be 5.1% without four-phonon scattering. Four-phonon collisions make 34% of the scattering of those that carry the heat.", "Half of the heat is carried by phonons below 68 cm⁻¹, and nine tenths below 223, in a spectrum that reaches 1005 and whose widest gap runs from 722 to 826. Half is carried by free paths of over 10 nm, in modes that hold 0.58% of the heat capacity. Half is carried by phonons that are faster than 3.3 km/s, and half by those that live longer than 2.8 ps. These medians follow whichever modes still carry the heat, so more scattering can raise them.", "By frequency, in steps of 50 cm⁻¹ from zero, the shares of the heat are 32, 39, 9, 8, 4, 3 and 2%, with 4% above 350. By branch, counted from the lowest at each wavevector, the first 6 carry 17, 45, 4, 12, 1 and 2%, and the other 27 together 19%.", "These are the 8 modes with the largest shares of the heat on this mesh of 1,029 wavevectors, each with its number of equivalent wavevectors, its frequency, speed and lifetime, and their joint share: branch 2 at q = (1/7, 0, 0), ×6, 26 cm⁻¹, 3.8 km/s, 20 ps, 5.5%; branch 2 at q = (0, 1/7, 1/7), ×6, 34 cm⁻¹, 3.5 km/s, 25 ps, 5.5%; branch 2 at q = (1/7, 0, 1/7), ×6, 34 cm⁻¹, 3.3 km/s, 25 ps, 4.9%; branch 2 at q = (1/7, 1/7, 1/7), ×12, 48 cm⁻¹, 3.4 km/s, 8.7 ps, 2.9%; branch 4 at q = (0, 0, 1/7), ×2, 51 cm⁻¹, 7.2 km/s, 6.9 ps, 2.7%; branch 1 at q = (1/7, 1/7, 0), ×6, 41 cm⁻¹, 3.4 km/s, 13 ps, 2.4%; branch 4 at q = (0, 1/7, 1/7), ×6, 69 cm⁻¹, 6.6 km/s, 2.9 ps, 2.2%; branch 1 at q = (1/7, 0, 0), ×6, 22 cm⁻¹, 2.9 km/s, 13 ps, 2.2%. The modes nearest Γ also stand for the longer waves that the mesh misses, so their shares, and those of the lowest frequencies, depend on the mesh. The four-phonon rates are sampled at random, so the lifetime and share of a mode that is scattered mostly that way can be far off.", "It would be 74% higher without four-phonon scattering, the same with one isotope of each element, and 1% higher by relaxation times. The rise without four-phonon scattering is more than those collisions' share suggests, partly since it rests on modes with little other scattering, which are sampled coarsely. Tunnelling between modes gives 29% of it, or 0.67 W/(m K), which is left out of the shares of the heat above. Our own correction for the longest sound waves, which phono3py's mesh samples poorly, gives 9% of the conductivity. In grains of 100 nm, whose walls scatter every phonon, it is 2.02 W/(m K), or 87% as much. That includes 0.67 W/(m K) of tunnelling, which was calculated again with the walls' scattering added to the modes' widths. Of the heat in those grains, tunnelling aside, half is carried below 77 cm⁻¹ and nine tenths below 255, and the lowest three branches carry 61%. With tunnelling, the conductivity within such a grain is 1.98 W/(m K) along a, 1.98 along b and 2.10 along c. Tunnelling isn't calculated again for the mean values without four-phonon scattering and with one isotope of each element, but is held at 0.67 W/(m K).", "By the fitted force constants, the lowest optical mode at Γ is 34 cm⁻¹, moving the atoms mostly perpendicular to c, with 80% of its kinetic energy on O (74% on O3) and 20% on Ga; and the lowest mode of the waves that double the cell, at q = (1/2, 0, 1/2), is 65 cm⁻¹, moving the atoms mostly perpendicular to c, with 59% of its kinetic energy on O (52% on O3), 25% on As and 16% on Ga. Under 40 cm⁻¹ the fit can be off by tens of cm⁻¹, and can hide a weak instability. A mode can be low because its atoms are heavy, so these shares needn't show which atom is held most loosely.", "At 600 K its phonons are strongly damped. Heat then also shifts their frequencies, which is left out, and can change the value by a third or more.", "A separate calculation of its harmonic spectrum, by frozen waves, found no imaginary mode at its own wavevectors."]}, "run_times": {"this_property": ["Drawing of randomly displaced supercells: 3 s on 4 vCPUs (AMD EPYC).", "r²SCAN single point, 106 runs: from 5 s (33 atoms, 6 k-points) to 51 s (55 atoms, 6 k-points) on 4 vCPUs, summing to 29 min.", "r²SCAN single point, 26 runs (55 atoms): from 5 s to 17 s (both of those: 2×2×2 k-mesh) on 16 vCPUs, summing to 4.0 min.", "r²SCAN DFPT permittivity and Born charges with their ground state (11 atoms, 100 k-points, further k-points of its own for the field's response): 34 s on 4 vCPUs (Intel Xeon Platinum 8488C).", "phono3py and FourPhonon, phonon Boltzmann transport with three-phonon scattering and randomly sampled four-phonon processes, after a fit of force constants to given forces (11 atoms, 1,029 three-phonon q-points): 4.4 min on 16 vCPUs (AMD EPYC).", "Together these used 4.2 vCPU-hours."]}}